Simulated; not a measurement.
{"formula": "La5MgIn6", "space_group": "Immm", "property": "Bader charges", "method": {"name": "r²SCAN, with Bader's analysis of the density", "program": "our DFT code", "known_error": "In our tests on over 100 crystals, our DFT code's and VASP's mean charges of an element differed by 0.01 e in the median, and by about 0.3 e at most, in perchlorates, where our DFT code's match a calculation with all the electrons."}, "notes": ["Sites are numbered by element in the order of the structure's list, and are given only where an element's atoms differ by 0.05 e or more.", "A Bader charge is not an oxidation state: in a salt it's usually smaller, and in an alloy it also counts how the atoms share the space.", "Our own script averages the atoms' charges, and gives any maximum of the density on a bond between two like atoms of a non-metal or metalloid to those atoms.", "Electrons between the atoms, as in an electride, count as an atom's unless the density has a maximum there."], "values": {"mean_charges_e": {"La": 1.17, "Mg": 1.41, "In": -1.21}, "charges_of_unlike_sites_e": {"In1": -1.03, "In2": -1.3}, "mean_basin_volumes_Å3": {"La": 26.2, "Mg": 8.8, "In": 35.6}}, "structure": {"cell": {"a": 5.525, "b": 7.752, "c": 16.517}, "sites": [["La", "2a", 0, 0, 0], ["La", "4i", 0, 0, 0.3215], ["La", "4j", 0.5, 0, 0.1624], ["Mg", "2d", 0.5, 0, 0.5], ["In", "4h", 0, 0.2158, 0.5], ["In", "8l", 0, 0.2724, 0.1544]], "relaxed_in": "r²SCAN", "starting_structure": "a calculated one from the Alexandria database"}, "ground_state": {"method": "r²SCAN", "program": "our DFT code", "energy_above_hull_meV_per_atom": 74, "magnetic_order": "none"}, "run_times": {"this_property": ["Our DFT code, r²SCAN single point with Bader charges (12 atoms, 243 k-points): 20 s on 16 vCPUs (Intel Xeon)."]}}